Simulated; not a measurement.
{"formula": "CuInTe2", "space_group": "I-42d", "property": "point defect", "of": {"defect": "V on Cu's site"}, "method": {"name": "HSE06 supercell at one k-point, with the atoms held where r²SCAN+rVV10 left them after a search in PBEsol, and corrected for its size", "program": "VASP 6.6.1, with our DFT code for the band gap and the permittivities, and pydefect 0.10.1 for the correction", "known_error": "Twelve levels of V to Ni in five semiconductors, none an oxide or halide, lay 0.2 eV too near the valence band on average and up to 0.75."}, "notes": ["Where V has a partly filled d or f shell, its levels are less sure, since its structures and spins are r²SCAN's, and a hybrid too can misplace such a shell.", "Only the nearest neighbours are listed, so longer bonds may be left out.", "The remaining notes are on the crystal's structure and ground state.", "The ground state's two gaps alone don't show whether spin–orbit coupling has inverted the bands.", "r²SCAN+rVV10 puts Cu's and Ag's filled d levels too high, so such a compound's gap is typically 0.6 to 1.1 eV too narrow, and can close.", "With spin–orbit coupling a gap in r²SCAN+rVV10 is usually too narrow, unless the bands are inverted, so it needn't be nearer the real one than the gap without."], "caution": "Some of these results are doubtful; see the notes after them.", "values": {"host_band_gap_eV": 1.02, "stable_charges": [1, 0], "further_charges_may_be_stable": true, "transition_levels": [{"charges": "+1/0", "above_valence_band_eV": null, "below_conduction_band_eV": null}]}, "structure": {"cell": {"a": 6.197, "c": 12.416}, "sites": [["Cu", "4a", 0, 0, 0], ["In", "4b", 0, 0, 0.5], ["Te", "8d", 0.2157, 0.25, 0.125]], "relaxed_in": "r²SCAN+rVV10", "starting_structure": "a measured one from the Crystallography Open Database"}, "ground_state": {"method": "r²SCAN+rVV10", "program": "our DFT code", "energy_above_hull_meV_per_atom": 0, "magnetic_order": "none"}, "notes_on_the_results": {"notes": ["Charges from +4 to −2 were calculated, in a supercell of 48 atoms whose images lie 11.6 Å apart. There, at one mean-value k-point, away from Γ, VASP relaxed 34 defect structures with PBEsol, and then, with r²SCAN+rVV10, the best at each charge that the defect held. A relaxation stops, often at its first step in the second functional, once it is predicted to gain under 4 meV more in the first or 8 meV in the second, and that gain is counted. One that runs out of steps may have up to 50 meV left. The size correction (after Kumagai and Oba) uses a static permittivity of 12.0 to 12.4 by axis, from our DFT code's perturbation theory with r²SCAN. That functional gives this crystal a direct gap of only 0.48 eV, so the permittivity is a rough one, from a coarse k-mesh that avoids the points of high symmetry.", "VASP then ran HSE06 on four of the defect's structures and on the perfect cell, with the atoms held. Those are the states that were stable in r²SCAN or might become so, and the hybrid hasn't tested any other charge. The valence-band top is the perfect cell's highest level, moved by r²SCAN's step from its k-point to the true top, and the gap of 1.0 eV is HSE06's by our DFT code. These values leave out spin–orbit coupling, which narrows the ground state's gap by 0.18 eV.", "As the Fermi level rises through the gap, the defect's charge goes from +1 to 0. (+1/0) isn't settled: at a charge of 0, a further electron may well be held like the one before it, but this method can't show by how much. It isn't known whether the defect can turn negative.", "Counting from the valence-band top, the study from r²SCAN+rVV10's energies, in the same gap, has (+2/+1) at 0.03 eV; (+1/0) at 0.92 eV.", "At a charge of +1, with three unpaired electrons and 92% of the atoms' spin on one V, it has 4 Te at 2.72 Å, where Cu had 4 Te at 2.57 Å.", "These further numbers aren't settled. By HSE06's own states, at +2, +1, 0 and −1, (+1/0) lies 0.06 eV inside the conduction band."]}, "run_times": {"this_property": ["Our DFT code, r²SCAN single point, 2 runs (8 atoms): 7 s (36 k-points) and 10 s (144 k-points) on 4 vCPUs (AMD EPYC).", "Our DFT code, r²SCAN single point with band energies, 3 runs (8 atoms): from 9 s (75 k-points, bands at 4 k-points) to 18 s (5×5×5 k-mesh, bands at 61 k-points) on 4 vCPUs (AMD EPYC), summing to 38 s.", "Our DFT code, HSE06 single point with band energies (8 atoms, 75 k-points, bands at 1 k-point): 62 s on 16 vCPUs (AMD EPYC).", "Our DFT code, r²SCAN DFPT permittivity and Born charges with their ground state (8 atoms, 32 k-points): 6.4 min on 4 vCPUs (AMD EPYC).", "Our DFT code, r²SCAN DFPT Γ-point phonons with their ground state (8 atoms, 32 k-points): 18 min on 4 vCPUs (AMD EPYC).", "pydefect, finite-size charge corrections, 37 runs: 2 to 3 s each on 4 vCPUs (AMD EPYC), summing to 79 s.", "Its runs, timed or not, include those on the perfect crystal, and the semilocal search for the defect's structures."]}}